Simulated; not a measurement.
{"formula": "SrRh2O4", "space_group": "Pmmn", "property": "spin–orbit splittings at the band edges", "method": {"name": "r²SCAN with spin–orbit coupling", "program": "dft", "known_error": "In our tests on 11 semiconductors with no atom heavier than tellurium, r²SCAN's split-off energies were typically 5% under the measured ones (in Carrier and Wei, arXiv:cond-mat/0403409), while its gaps are usually too narrow, and its spin splittings have had only one test against measurement (Sakano et al., arXiv:1205.3005)."}, "notes": ["The bands, and so the gap, were made self-consistent with spin–orbit coupling, with no atom moved.", "The crystal has an inversion, which with time reversal keeps every level twofold, so no band's spins are split.", "Coordinates of k are in the reciprocal axes of the conventional cell.", "The remaining notes are on the crystal's structure and ground state.", "In our tests on compounds of Rh, Ir, Pd, Pt or Au with oxygen or a halogen, the gap in r²SCAN was typically 30 to 50% narrower than HSE06's, which may itself be too wide."], "caution": "The crystal's structure or ground state is in some doubt; see the notes after the results.", "structure": {"origin_choice": 2, "cell": {"a": 6.176, "b": 11.326, "c": 5.357}, "sites": [["Sr", "2a", 0.25, 0.25, 0.1433], ["Sr", "2b", 0.25, 0.75, 0.463], ["Rh", "4c", 0, 0, 0], ["Rh", "4e", 0.25, 0.0055, 0.502], ["O", "4e", 0.25, 0.0923, 0.8355], ["O", "4e", 0.25, 0.5861, 0.1706], ["O", "8g", 0.0039, 0.5939, 0.6658]], "relaxed_in": "r²SCAN", "starting_structure": "a calculated one from the Materials Project"}, "values": {"r²SCAN_gap_without_the_coupling_eV": 1.71, "r²SCAN_gap_with_the_coupling_eV": 1.7, "valence_top_at": "near k = (0.35, 0, 0)", "conduction_bottom_at": "zone-boundary point k = (0, 0, 0.5)", "valence_spin_splitting_meV": 0, "valence_spin_splitting_coefficient_α_eV_Å": 0, "conduction_spin_splitting_meV": 0, "conduction_spin_splitting_coefficient_α_eV_Å": 0}, "ground_state": {"method": "r²SCAN", "program": "dft", "energy_above_hull_meV_per_atom": 5, "magnetic_order": "none"}, "notes_on_the_results": {"notes": ["Without the coupling, neither edge is a threefold level that lies clear of the other bands, so no split-off energy is given.", "The remaining notes are on the crystal's structure and ground state.", "The crystal lies 5 meV per atom above another structure of this formula, one built by analogy with a form of CaRh₂O₄, in space group Pnma."]}, "run_times": {"this_property": ["r²SCAN+SOC single point with band energies (28 atoms, 24 k-points, with a search for the band edges over many further k-points): 36 s on 16 vCPUs (AMD EPYC)."]}}